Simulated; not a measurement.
{"formula": "(H3O)(H2)Cl·2H2O", "space_group": "Cc", "property": "spin–orbit splittings at the band edges", "method": {"name": "r²SCAN with spin–orbit coupling", "program": "dft", "known_error": "In our tests on 11 semiconductors with no atom heavier than tellurium, r²SCAN's split-off energies were typically 5% under the measured ones (in Carrier and Wei, arXiv:cond-mat/0403409), while its gaps are usually too narrow, and its spin splittings have had only one test against measurement (Sakano et al., arXiv:1205.3005)."}, "notes": ["The bands, and so the gap, were made self-consistent with spin–orbit coupling, with no atom moved.", "Coordinates of k are in the reciprocal axes of the conventional cell.", "The remaining notes are on the crystal's structure and ground state.", "In a crystal of molecules, the gap in r²SCAN+rVV10 was typically 35 to 45% narrower than by G₀W₀ in our tests."], "caution": "The crystal's structure or ground state is in some doubt; see the notes after the results.", "structure": {"cell": {"a": 8.967, "b": 9.112, "c": 6.434, "beta": 105.22}, "sites": [["O", "4a", 0, 0.0455, 0], ["O", "4a", 0.0787, 0.2883, 0.1939], ["O", "4a", 0.2391, 0.4467, 0.9612], ["H", "4a", 0.0308, 0.1429, 0.0807], ["H", "4a", 0.1332, 0.2711, 0.346], ["H", "4a", 0.0807, 0.0301, 0.5618], ["H", "4a", 0.1925, 0.4079, 1.0717], ["H", "4a", 0.2299, 0.3651, 0.8586], ["H", "4a", 0.3804, 0.1213, 0.237], ["H", "4a", 0.4246, 0.1813, 0.2013], ["H", "4a", 0.4778, 0.1705, 0.6952], ["H", "4a", 0.3892, 0.5053, 1.0028], ["Cl", "4a", 0.2333, 0.1853, 0.656]], "relaxed_in": "r²SCAN+rVV10", "starting_structure": "a calculated one from the Alexandria database"}, "values": {"r²SCAN_gap_without_the_coupling_eV": 6.74, "r²SCAN_gap_with_the_coupling_eV": 6.71, "valence_top_at": "near k = (0.03, 0.86, −0.11)", "conduction_bottom_at": "Γ", "valence_spin_splitting_meV": 24, "valence_spin_splitting_coefficient_α_eV_Å": 0.15, "conduction_spin_splitting_meV": 0, "conduction_spin_splitting_coefficient_α_eV_Å": "under 0.05"}, "ground_state": {"method": "r²SCAN+rVV10", "program": "dft", "energy_above_hull_meV_per_atom": 10, "magnetic_order": "none"}, "notes_on_the_results": {"notes": ["Without the coupling, neither edge is a threefold level that lies clear of the other bands, so no split-off energy is given.", "Spins at the valence edge: the band's two branches lie 24 meV apart. The edge lies 0.145 Å⁻¹ from the zone-boundary point k = (0, 1, 0), where time reversal makes them meet, and 8.6 meV higher than the band there. Near that point they part by 2αk, with a linear coefficient α of 0.15 eV Å along [0 1 0], 0.06 along [1 0 2], and next to nothing at right angles to both. The spins keep mostly to one axis, roughly along [3 0 2]. Their component along it makes up 93% of their squared length, with each direction of k weighted by its splitting squared. But the spin–orbit field that splits the branches keeps less to one axis than the spins do, since they follow it more fully along some axes than along others. The field's share, which is the largest α² over the sum of α² along α's three principal axes, is 85%, and counts as the overall share. Rashba's pattern makes up 72% of the spins' squared length, with the same weights.", "Spins at the conduction edge: the band's two branches lie within 1 meV of each other. Near Γ they have no splitting that is linear in k, or one with a coefficient under 0.05 eV Å.", "The remaining notes are on the crystal's structure and ground state.", "The crystal's relaxation moved far from the starting structure."]}, "run_times": {"this_property": ["r²SCAN single point (26 atoms, 45 k-points): 14 s on 4 vCPUs (Intel Xeon).", "r²SCAN single point (26 atoms, 160 k-points): 9 s on 16 vCPUs (Intel Xeon).", "r²SCAN single point with band energies, 2 runs (26 atoms, 45 k-points): 8 s (bands at 26 k-points) and 16 s (bands at 106 k-points) on 16 vCPUs (Intel Xeon).", "r²SCAN+SOC single point with band energies (26 atoms, 45 k-points, with a search for the band edges over many further k-points): 50 s on 16 vCPUs (Intel Xeon).", "Together these used 23 vCPU-minutes."]}}